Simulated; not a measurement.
{"formula": "RbMnZrF7", "space_group": "Cmcm", "property": "infrared spectrum", "method": {"name": "r²SCAN+U (U = 1.7 eV on Mn), from the harmonic vibrations at Γ and the Born charges, with those charges from Berry phases, and with the electronic permittivity in HSE06", "program": "dft", "known_error": "In our tests of r²SCAN on 200 measured infrared and Raman lines of 41 crystals, half of the frequencies were within 1.6% and nine in ten within 7%, soft ones worst, but no intensity was compared with a measurement; none of those tests was on a magnet."}, "notes": ["In our tests HSE06's electronic permittivity was 5% below the measured one in MnO, and 7 to 25% below PBEsol+U's in four oxides.", "By symmetry, the optical modes are 9Ag + 8B1g + 3B2g + 7B3g, seen in Raman spectra alone; 8B1u + 10B2u + 8B3u, seen in infrared spectra alone; and 4Au, seen in neither.", "Only a few kinds of bond are examined in naming a mode's motion, so it may also stretch others.", "The magnetic order has less symmetry than the atoms, and the modes are averaged over its domains, so any splitting that it causes is left out.", "The lines are at their harmonic, transverse frequencies, and a negative one is imaginary. Stability away from Γ wasn't calculated. Intensities are areas, averaged over directions and for a mole of the formula as it's written. A relative one has the largest as 100, and is null where symmetry forbids the line. Brackets give the direction of the field that is absorbed. Only the main shares of the kinetic energy are given.", "The remaining notes are on the crystal's structure and ground state.", "A measured crystal that otherwise matches it is reported with a distortion to a lower symmetry, which the calculated one lacks.", "In our tests on five chlorides and bromides, the gap in r²SCAN with a U was up to 1.5 eV too narrow. We have tested no fluoride, whose gap may be several eV too narrow.", "r²SCAN+U can choose the wrong magnetic order, or give one to a crystal that really has none."], "caution": "Some of these results are doubtful; see the notes after them.", "values": {"infrared_active_lines": 26, "strongest_line_cm-1": 481, "its_intensity_km_per_mol": 721, "total_intensity_km_per_mol": 3008, "highest_polar_longitudinal_frequency_cm-1": 601, "lines": [{"frequency_cm-1": -10, "symmetry": "B3g", "relative_intensity": null, "raman_active": true, "kinetic_energy": "F 99%"}, {"frequency_cm-1": 32, "symmetry": "B1u (∥ c)", "relative_intensity": 0, "raman_active": false, "kinetic_energy": "F 74%, Rb 26%"}, {"frequency_cm-1": 44, "symmetry": "Au", "relative_intensity": null, "raman_active": false, "kinetic_energy": "Rb 91%"}, {"frequency_cm-1": 60, "symmetry": "B3u (∥ a)", "relative_intensity": 7, "raman_active": false, "kinetic_energy": "Rb 72%, F 21%"}, {"frequency_cm-1": 60, "symmetry": "B1g", "relative_intensity": null, "raman_active": true, "kinetic_energy": "F 41%, Zr 37%, Mn 22%"}, {"frequency_cm-1": 63, "symmetry": "B2g", "relative_intensity": null, "raman_active": true, "kinetic_energy": "F 100%"}, {"frequency_cm-1": 69, "symmetry": "B1u (∥ c)", "relative_intensity": 2, "raman_active": false, "kinetic_energy": "F 64%, Rb 32%"}, {"frequency_cm-1": 77, "symmetry": "Ag", "relative_intensity": null, "raman_active": true, "kinetic_energy": "F 44%, Zr 36%, Mn 20%"}, {"frequency_cm-1": 89, "symmetry": "B2u (∥ b)", "relative_intensity": 9, "raman_active": false, "kinetic_energy": "Rb 69%, F 26%"}, {"frequency_cm-1": 94, "symmetry": "B1u (∥ c)", "relative_intensity": 0, "raman_active": false, "kinetic_energy": "Rb 73%, F 26%"}, {"frequency_cm-1": 103, "symmetry": "B1u (∥ c)", "relative_intensity": 0, "raman_active": false, "kinetic_energy": "Rb 44%, F 44%"}, {"frequency_cm-1": 103, "symmetry": "B3g", "relative_intensity": null, "raman_active": true, "kinetic_energy": "Zr 43%, Mn 29%, F 28%"}, {"frequency_cm-1": 107, "symmetry": "Au", "relative_intensity": null, "raman_active": false, "kinetic_energy": "F 91%"}, {"frequency_cm-1": 108, "symmetry": "B2u (∥ b)", "relative_intensity": 0, "raman_active": false, "kinetic_energy": "Rb 99%"}, {"frequency_cm-1": 108, "symmetry": "B2g", "relative_intensity": null, "raman_active": true, "kinetic_energy": "F 100%"}, {"frequency_cm-1": 124, "symmetry": "B3g", "relative_intensity": null, "raman_active": true, "kinetic_energy": "F 92%"}, {"frequency_cm-1": 130, "symmetry": "B1g", "relative_intensity": null, "raman_active": true, "kinetic_energy": "F 82%, Mn 18%"}, {"frequency_cm-1": 132, "symmetry": "Au", "relative_intensity": null, "raman_active": false, "kinetic_energy": "F 100%"}, {"frequency_cm-1": 135, "symmetry": "Ag", "relative_intensity": null, "raman_active": true, "kinetic_energy": "F 85%"}, {"frequency_cm-1": 135, "symmetry": "B3u (∥ a)", "relative_intensity": 15, "raman_active": false, "kinetic_energy": "F 72%, Mn 21%"}, {"frequency_cm-1": 145, "symmetry": "B3u (∥ a)", "relative_intensity": 2, "raman_active": false, "kinetic_energy": "F 97%"}, {"frequency_cm-1": 154, "symmetry": "B1g", "relative_intensity": null, "raman_active": true, "kinetic_energy": "F 98%"}, {"frequency_cm-1": 164, "symmetry": "B2u (∥ b)", "relative_intensity": 4, "raman_active": false, "kinetic_energy": "F 73%, Mn 17%"}, {"frequency_cm-1": 179, "symmetry": "B3g", "relative_intensity": null, "raman_active": true, "kinetic_energy": "F 67%, Mn 30%"}, {"frequency_cm-1": 196, "symmetry": "Au", "relative_intensity": null, "raman_active": false, "kinetic_energy": "F 100%"}, {"frequency_cm-1": 202, "symmetry": "B2u (∥ b)", "relative_intensity": 8, "raman_active": false, "kinetic_energy": "Mn 65%, Zr 19%, F 16%", "motion": "stretches Mn–F"}, {"frequency_cm-1": 203, "symmetry": "B1u (∥ c)", "relative_intensity": 30, "raman_active": false, "kinetic_energy": "F 72%, Mn 23%"}, {"frequency_cm-1": 206, "symmetry": "B3g", "relative_intensity": null, "raman_active": true, "kinetic_energy": "F 95%"}, {"frequency_cm-1": 210, "symmetry": "B1u (∥ c)", "relative_intensity": 13, "raman_active": false, "kinetic_energy": "F 84%, Mn 15%"}, {"frequency_cm-1": 210, "symmetry": "Ag", "relative_intensity": null, "raman_active": true, "kinetic_energy": "Mn 64%, F 21%", "motion": "stretches Mn–F"}, {"frequency_cm-1": 240, "symmetry": "B2g", "relative_intensity": null, "raman_active": true, "kinetic_energy": "F 100%"}, {"frequency_cm-1": 253, "symmetry": "B3u (∥ a)", "relative_intensity": 12, "raman_active": false, "kinetic_energy": "Mn 59%, F 24%, Zr 17%", "motion": "stretches Mn–F"}, {"frequency_cm-1": 262, "symmetry": "B1g", "relative_intensity": null, "raman_active": true, "kinetic_energy": "Mn 57%, F 35%", "motion": "stretches Mn–F"}, {"frequency_cm-1": 269, "symmetry": "B1u (∥ c)", "relative_intensity": 0, "raman_active": false, "kinetic_energy": "Zr 41%, Mn 39%, F 20%"}, {"frequency_cm-1": 294, "symmetry": "B3u (∥ a)", "relative_intensity": 27, "raman_active": false, "kinetic_energy": "F 79%, Zr 20%"}, {"frequency_cm-1": 299, "symmetry": "B1g", "relative_intensity": null, "raman_active": true, "kinetic_energy": "F 78%, Zr 22%"}, {"frequency_cm-1": 313, "symmetry": "B2u (∥ b)", "relative_intensity": 24, "raman_active": false, "kinetic_energy": "F 75%, Zr 23%", "motion": "stretches Mn–F"}, {"frequency_cm-1": 314, "symmetry": "Ag", "relative_intensity": null, "raman_active": true, "kinetic_energy": "F 75%, Zr 24%", "motion": "stretches Mn–F"}, {"frequency_cm-1": 322, "symmetry": "B3g", "relative_intensity": null, "raman_active": true, "kinetic_energy": "F 46%, Mn 35%, Zr 20%", "motion": "stretches Mn–F"}, {"frequency_cm-1": 347, "symmetry": "B1g", "relative_intensity": null, "raman_active": true, "kinetic_energy": "F 99%", "motion": "stretches Zr–F"}, {"frequency_cm-1": 348, "symmetry": "B3u (∥ a)", "relative_intensity": 0, "raman_active": false, "kinetic_energy": "F 98%", "motion": "stretches Zr–F"}, {"frequency_cm-1": 372, "symmetry": "B3u (∥ a)", "relative_intensity": 36, "raman_active": false, "kinetic_energy": "F 91%", "motion": "stretches Mn–F"}, {"frequency_cm-1": 373, "symmetry": "B1g", "relative_intensity": null, "raman_active": true, "kinetic_energy": "F 90%", "motion": "stretches Mn–F"}, {"frequency_cm-1": 383, "symmetry": "Ag", "relative_intensity": null, "raman_active": true, "kinetic_energy": "F 99%", "motion": "stretches Mn–F and Zr–F"}, {"frequency_cm-1": 384, "symmetry": "B2u (∥ b)", "relative_intensity": 2, "raman_active": false, "kinetic_energy": "F 99%"}, {"frequency_cm-1": 410, "symmetry": "Ag", "relative_intensity": null, "raman_active": true, "kinetic_energy": "F 82%, Zr 18%", "motion": "stretches Zr–F"}, {"frequency_cm-1": 412, "symmetry": "B2u (∥ b)", "relative_intensity": 72, "raman_active": false, "kinetic_energy": "F 76%, Zr 24%", "motion": "stretches Zr–F"}, {"frequency_cm-1": 435, "symmetry": "B3u (∥ a)", "relative_intensity": 44, "raman_active": false, "kinetic_energy": "F 80%, Zr 19%", "motion": "stretches Zr–F"}, {"frequency_cm-1": 438, "symmetry": "B1g", "relative_intensity": null, "raman_active": true, "kinetic_energy": "F 78%, Zr 20%", "motion": "stretches Zr–F"}, {"frequency_cm-1": 453, "symmetry": "B2u (∥ b)", "relative_intensity": 1, "raman_active": false, "kinetic_energy": "F 100%"}, {"frequency_cm-1": 458, "symmetry": "Ag", "relative_intensity": null, "raman_active": true, "kinetic_energy": "F 94%", "motion": "stretches Zr–F and Mn–F"}, {"frequency_cm-1": 473, "symmetry": "Ag", "relative_intensity": null, "raman_active": true, "kinetic_energy": "F 99%", "motion": "stretches Zr–F"}, {"frequency_cm-1": 481, "symmetry": "B1u (∥ c)", "relative_intensity": 100, "raman_active": false, "kinetic_energy": "F 80%, Zr 20%", "motion": "stretches Zr–F"}, {"frequency_cm-1": 495, "symmetry": "B3g", "relative_intensity": null, "raman_active": true, "kinetic_energy": "F 73%, Zr 27%", "motion": "stretches Zr–F"}, {"frequency_cm-1": 536, "symmetry": "B2u (∥ b)", "relative_intensity": 9, "raman_active": false, "kinetic_energy": "F 98%", "motion": "stretches Zr–F and Mn–F"}, {"frequency_cm-1": 574, "symmetry": "B2u (∥ b)", "relative_intensity": 0, "raman_active": false, "kinetic_energy": "F 100%", "motion": "stretches Zr–F and Mn–F"}, {"frequency_cm-1": 583, "symmetry": "Ag", "relative_intensity": null, "raman_active": true, "kinetic_energy": "F 100%", "motion": "stretches Zr–F and Mn–F"}]}, "structure": {"cell": {"a": 6.669, "b": 10.957, "c": 8.31}, "sites": [["Rb", "4a", 0, 0, 0], ["Mn", "4c", 0, 0.3083, 0.25], ["Zr", "4c", 0, 0.6917, 0.25], ["F", "4c", 0, 0.505, 0.25], ["F", "8f", 0, 0.2983, 0.5061], ["F", "8g", 0.1829, 0.8487, 0.25], ["F", "8g", 0.1984, 0.1419, 0.25]], "relaxed_in": "r²SCAN+U (U = 1.7 eV on Mn)", "starting_structure": "a measured one from the Crystallography Open Database"}, "ground_state": {"method": "r²SCAN+U", "program": "dft", "energy_above_hull_meV_per_atom": 0, "magnetic_order": "antiferromagnetic", "kind_of_order_is_decided_in_this_method": false}, "notes_on_the_results": {"notes": ["The Born charges, as means over directions and each element's atoms, are 1.26 for Rb, 2.52 for Mn, 4.58 for Zr and −1.19 for F. A line's dipole needn't follow from the mean Born charges, since their principal values run from −2.35 to −0.63 for F.", "The lowest vibration at Γ, at 10i cm⁻¹, is too near zero to tell whether the crystal would distort.", "The remaining notes are on the crystal's structure and ground state.", "The crystal's relaxation began in space group P2_1/m with 20 atoms in the primitive cell, and ended within 0.03 Å of the higher symmetry of space group Cmcm.", "The magnetic order is undecided, since the lowest states are too close to rank with confidence.", "The gap depends on the order: in r²SCAN+U and on the same k-points, another state, with a net moment of 5.0 μB per formula unit, has a gap that is 0.28 eV narrower."]}, "run_times": {"this_property": ["r²SCAN+U finite-difference Γ-point phonons with their ground state (40 atoms, 24 k-points, spin-polarised): 23 min on 16 vCPUs (AMD EPYC).", "r²SCAN+U single point with Berry-phase polarisation, 61 runs (40 atoms, 36 k-points, spin-polarised): 29 to 74 s each on 16 vCPUs (AMD EPYC), summing to 55 min.", "HSE06 single point (40 atoms, 6 k-points, spin-polarised): 29 s on 16 vCPUs (AMD EPYC).", "HSE06 DFPT permittivity and Born charges with their ground state (40 atoms, 6 k-points, further k-points of its own for the field's response, spin-polarised): 5.8 min on 32 vCPUs (AMD EPYC).", "Together these used 24 vCPU-hours."]}}